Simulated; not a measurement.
{"property": "adsorption energy", "adsorbate": "MgCp2", "adsorbate_name": "bis(cyclopentadienyl)magnesium", "adsorbate_formula": "C10H10Mg", "surface": "bare Mo(110)", "series": ["Adsorption of the compounds MCp2 on bare Mo(110), changing the central atom M", "Adsorption of MgCp2 on the close-packed faces of bare metals, changing the metal", "Adsorption of MgCp2 on the metals, nitrides and oxides that meet in selective deposition, changing the surface"], "definition": "The energy of the slab with one adsorbate, less those of the relaxed clean slab and the free adsorbate, so that a negative one means binding. It has no zero-point, thermal or spin–orbit term.", "method": "Plane-wave PAW DFT, with a dipole correction and Gaussian smearing of 0.2 eV, extrapolated to none. r²SCAN+rVV10 relaxed the slabs at a cutoff of 570 eV with a Γ-centred 3×3 mesh. rev-vdW-DF2 and vdW-DF2 each relaxed the lowest structure and its references again, with no search of its own (so a looser form may be lower in it) and with the slab scaled to its own lattice, at 510 eV (570 for vdW-DF2). The free adsorbate is in a box, at Γ with 0.01 eV of smearing, relaxed from a conformer that the learned potential OrbMol chose. The DFT code's cutoffs are the middle of a smooth edge, and its single points have its search for lower electronic states. The slab's runs have no spin.", "slab": "The slab was cut from the bulk crystal, with 4 atomic layers. The lowest 2 are held at the bulk's places. Its cell has 64 Mo, and one adsorbate on one side, which is 0.89 per nm².", "search": "The learned potential PET-MAD with D3 and another learned potential proposed poses from 240 starts and 48 further moves. DFT took a few steps in 14 trials, and went on to relax 4. The search was for the whole molecule, and didn't look for its reactions, whose products may lie much lower. A further search with PET-MAD, from 80 more starts, let the molecule's ligands slip on its metal, and DFT's trials include its best whole poses. Starts were put in contact, so a barrier may lie between the gas and a structure here.", "known_errors": "Against 16 measured energies of NH₃ and small organic molecules on Cu, Ag, Au and Pt, r²SCAN+rVV10 failed our check. It missed them by 0.22 eV on average (31% of their mean), always binding too strongly, and changes between like cases by 0.22 eV (42%). The other methods' errors in the energies were 11% in rev-vdW-DF2, 34% in vdW-DF2 and 55% in RPBE (4 cases). None of those adsorbates had Mg. Against the RPA on its own structures, on Cu, Ru, Mo and TiN, r²SCAN+rVV10 bound molecules more strongly by 0.42 eV on average (44%, in 38 cases), and atoms and radicals by 0.45 eV (12%, in 17). rev-vdW-DF2 did so by 21% and 13%. In 70 random cases, two searches that were at least as thorough as this one differed by over 0.05 eV in five (by up to 1.2 eV, or about 50%), and in a sixth only one of them found a minimum with the molecule whole. So a lower structure is missed in a few per cent or more. In 25 cases, 1.3 to 2 times the area moved the energy by 0.02 eV on average (1%), and 0.19 at most. On ten metallic faces two more held layers moved CO's and O's energies by 0.06 eV on average (2%), and by 0.13 at most.", "notes": ["A ligand has slipped or loosened, so that 4 of the molecule's 10 Mg–C bonds are still near a normal length."], "doubts": ["Some of these results are doubtful; see the notes after them."], "adsorption_energy_eV": {"r²SCAN+rVV10": -3.43, "rev-vdW-DF2": -3.18, "vdW-DF2": null}, "why_null": {"vdW-DF2": "It didn't keep this form in that functional. It is split into C5H5Mg (bonded to the surface's Mo) and C5H5 (bonded to the surface's Mo). Within the adsorbate 5 Mg–C bonds opened."}, "agreement": "The 2 functionals agree on the sign. They span 0.25 eV, or 7% of r²SCAN+rVV10's value.", "in_r²SCAN+rVV10": {"geometry": {"about": "A bond here is a distance within 0.4 Å of the sum of two covalent radii, or 0.3 Å with H.", "binding": "Its Mg is bonded to 3 Mo of the surface; 4 of its C are each bonded to 1 Mo of the surface; 3 of its C are each bonded to 2 Mo of the surface; 1 of its C is bonded to 3 Mo of the surface; 1 of its H is bonded to 1 Mo of the surface. Within the adsorbate 6 Mg–C bonds opened.", "bonds_to_the_surface": {"adsorbate Mg (which had bonds to 10 C) to surface Mo": {"ang": [2.67, 2.79, 2.96], "bond_index_ICOBI": [0.26, 0.12, 0.07]}, "adsorbate C (which had bonds to 2 C, 1 H and 1 Mg) to surface Mo": {"ang": [2.18, 2.26, 2.29, 2.3, 2.35, 2.35, 2.37, 2.44, 2.45, 2.53, 2.55, 2.56, 2.6], "bond_index_ICOBI": [0.53, 0.4, 0.35, 0.36, 0.29, 0.3, 0.35, 0.24, 0.29, 0.22, 0.28, 0.23, 0.14]}, "adsorbate H (which had bonds to 1 C) to surface Mo": {"ang": [1.96], "bond_index_ICOBI": [0.11]}}, "height_of_its_lowest_C_over_the_outermost_Mo_ang": 1.85, "its_most_changed_bonds_free_and_adsorbed_ang": {"Mg–C": [[2.322, 4.835], [2.322, 4.746], [2.322, 3.6], [2.322, 3.397]], "C–C": [[1.418, 1.506], [1.418, 1.502], [1.418, 1.49], [1.418, 1.49]], "C–H": [[1.08, 1.159], [1.08, 1.103], [1.08, 1.091], [1.08, 1.088]]}, "largest_move_in_the_slab_but_for_H_ang": {"Mo": 0.27}, "shortest_distance_to_its_periodic_images_ang": 2.53}, "parts_of_the_energy_eV": {"straining_the_slab": 0.81, "straining_the_adsorbate": 7.13, "between_its_periodic_images_without_the_slab": -0.04, "joining_the_two_in_those_shapes": -11.33}, "rVV10's_term_within_the_whole_eV": -1.1, "bader_charges_e": {"net_on_the_adsorbate's_atoms": -1.14, "at_its_closest_bonds_before_and_after": {"adsorbate Mg (which had bonds to 10 C)": [1.71, 1.54], "adsorbate H (which had bonds to 1 C)": [0.03, -0.04], "adsorbate C (which had bonds to 2 C, 1 H and 1 Mg)": [-0.2, -0.4], "surface Mo": [-0.07, -0.51]}}, "dipole_of_the_free_adsorbate_debye": 0.0, "work_function_clean_and_covered_eV": [4.74, 3.3], "d_band_centre_of_the_clean_site_from_the_fermi_level_eV": {"Mo": -0.22}, "other_relaxed_structures": [{"binding": "Its Mg is bonded to 4 Mo of the surface; 4 of its C are each bonded to 1 Mo of the surface; 2 of its C are each bonded to 3 Mo of the surface; 2 of its H are each bonded to 1 Mo of the surface. Within the adsorbate 6 Mg–C bonds opened.", "closest_bonds": ["adsorbate Mg (which had bonds to 10 C) to surface Mo, 2.80 Å", "adsorbate Mg (which had bonds to 10 C) to surface Mo, 2.80 Å"], "energy_from_the_same_zero_eV": -2.78}, {"binding": "1 of its C is bonded to 1 Mo of the surface; 4 of its C are each bonded to 2 Mo of the surface.", "closest_bonds": ["adsorbate C (which had bonds to 2 C, 1 H and 1 Mg) to surface Mo, 2.18 Å", "adsorbate C (which had bonds to 2 C, 1 H and 1 Mg) to surface Mo, 2.32 Å"], "energy_from_the_same_zero_eV": -2.05}], "structure": {"about": "In Å, from the slab's nearest atom, with z along the outward normal.", "cell_ang": [[10.891, 0.0, 0.0], [-3.63, 10.268, 0.0], [0.0, 0.0, 28.0]], "adsorbate": ["Mg -4.20 -1.38 2.27", "C -1.30 -2.02 2.46", "C -2.17 -1.98 3.59", "C -2.68 -0.69 3.74", "C -2.22 0.12 2.64", "C -1.21 -0.65 1.90", "H -0.48 -2.74 2.41", "H -2.35 -2.81 4.26", "H -3.29 -0.33 4.56", "H -2.19 1.20 2.69", "H -0.14 -0.20 1.95", "C -5.92 0.35 2.40", "C -5.88 1.81 2.08", "C -7.28 2.35 2.07", "C -8.19 1.19 2.07", "C -7.32 -0.04 2.11", "H -5.52 0.09 3.40", "H -5.10 2.41 2.54", "H -7.49 3.21 2.71", "H -9.07 1.21 2.71", "H -7.71 -0.93 2.61"], "nearest_atoms_of_the_slab": ["Mo 0.00 0.00 0.00", "Mo -5.50 0.07 0.28", "Mo -8.19 0.03 0.02", "Mo -6.34 2.64 -0.01", "Mo -1.83 -2.51 0.20", "Mo -2.73 0.07 0.14", "Mo -8.99 2.53 0.18", "Mo -4.56 -2.61 -0.07", "Mo 0.98 -2.59 -0.02", "Mo -3.59 2.60 0.01", "Mo -7.23 -2.56 0.04", "Mo -0.89 2.60 0.00", "Mo -7.25 5.19 0.02", "Mo -0.89 -5.09 -0.01"]}}, "as_the_other_functionals_relaxed_it": {"rev-vdW-DF2": {"lattice_longer_by_percent": 0.1, "bond_from_its_Mg_to_Mo_ang": 2.67}}, "orbital_levels_from_the_vacuum_eV": {"about": "An empty level within 1.2 eV of the vacuum is left out.", "r²SCAN+rVV10": {"free_adsorbate": {"highest_filled": -5.53}}}, "notes_on_the_results": {"doubts": ["It counts as whole, but has 6 Mg–C bonds stretched by over 18%, and so has gone part of the way to a reaction."]}, "runs_below": "They are those on the slab with its adsorbate, and any that ran out of memory. The references' had like inputs, and are left out with their warnings. The first steps were stopped after six on purpose, which the DFT code can call a failure.", "run_times": ["relaxations with a learned potential, and not DFT (85 atoms): 39 s on one shared H100.", "search for poses with the learned potential PET-MAD-S 1.6.0 and D3, 2 runs (85 atoms): 612 to 1,093 s each on 16 vCPUs (AMD EPYC, Intel Xeon).", "r²SCAN+rVV10 first steps from several poses in the DFT code, 4 runs (85 atoms): 1,390 to 2,336 s each on 8 vCPUs (AMD EPYC).", "r²SCAN+rVV10 relaxation, 5 runs (85 atoms): 148 to 2,660 s each on 8 vCPUs (AMD EPYC, Intel Xeon).", "run in the DFT code that needed more memory, 2 runs: 310 to 697 s each on 8 vCPUs (AMD EPYC).", "r²SCAN+rVV10 single point (85 atoms): 860 s on 16 vCPUs (Intel Xeon).", "r²SCAN+rVV10 single point, 2 runs (85 atoms): 458 to 584 s each on 8 vCPUs (AMD EPYC, Intel Xeon).", "rev-vdW-DF2 relaxation (85 atoms): 465 s on 8 vCPUs (AMD EPYC).", "rev-vdW-DF2 single point (85 atoms): 140 s on 8 vCPUs (AMD EPYC).", "vdW-DF2 relaxation, 2 runs (85 atoms): 201 to 6,082 s each on 8 vCPUs (Intel Xeon).", "vdW-DF2 single point (85 atoms): 80 s on 16 vCPUs (AMD EPYC)."]}